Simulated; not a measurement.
{"formula": "GeSi", "crystal": "ordered SiGe", "space_group": "F-43m", "property": "how much a point defect lowers the lattice thermal conductivity", "of": {"defect": "Sb on Ge's site", "site": "4a (0, 0, 0)", "charge": 1, "unpaired_electrons": 0, "guest's_distance_from_that_site_in_r²SCAN_Å": 0.0, "masses_amu": {"Sb": 121.8, "Ge": 72.6}, "1e20_per_cm3_as_percent_of_the_atoms": 0.21}, "series": ["Defects on Ge's site in ordered SiGe, at a charge of +1, as scatterers of heat", "Sb on Ge's site in ordered SiGe, at each charge, as a scatterer of heat", "Sb on Ge's site in different crystals, at a charge of +1, as a scatterer of heat"], "method": {"programs": "VASP 6.6.1 for the forces, phono3py 4.13 for three-phonon scattering and the Boltzmann equation, FourPhonon 1.3 for four-phonon scattering, and our own scripts for the sum over the three lowest branches, isotope scattering (by Tamura's formula), relaxations, force constants and T-matrix", "steps": ["The defect's spin and starting structure were taken from a separate search of ours in VASP, among several structures. By that search's energies in r²SCAN, set against HSE06's band edges, this is its stable charge for Fermi levels from 0 to 1.07 eV above the valence-band top, in a gap of 1.09 eV.", "It was relaxed in r²SCAN in supercells of 64 and 216 sites, and from r²SCAN's structure in HSE06 and in PBEsol in 64, each at that method's own lattice constants, in a uniform background charge. Since one k-point can distort a defect in the small supercell, r²SCAN relaxed it there with 4 symmetric ones, and the force that one alone then leaves was taken out of the other two methods' relaxations. Its distances and stretching constants are given for the large supercell in r²SCAN, and for the small one in the other two.", "In each of those, force constants were calculated for the guest and its first neighbours, and for any far-moved or spin-bearing atoms and their neighbours, by moves of ±0.02 Å, with symmetry used for equivalent atoms. In r²SCAN's small supercell that was done for the nearest 17 atoms, out to about the second neighbours, and every method takes the outer ones' part from there. HSE06 and PBEsol take the change from the small supercell to the large one from r²SCAN. Further out, to about 11 Å, the change in the force constants comes from the defect's strain and the pure crystal's third-order constants.", "Each phonon's rate of scattering is the T-matrix's, which holds to all orders for one defect in an endless crystal (after Mingo and others, 2010). It's averaged over the defect's orientations, multiplied by the concentration, and added to the phonon's other rates. A rate that is given for a frequency is a weighted mean over the phonons within about 12% of it, each scaled to it as the fourth power (or within about 20% and as the square, for the pure crystal's). So near a sharp resonance it can be far from the rate at that very frequency. Mass and bonds interfere, so their separate parts don't add up to the whole. A resonance here is a frequency at which one scattering channel's phase shift rises through an odd multiple of π/2, where that channel scatters as strongly as it can. It may be sharp or very broad, and is counted only if the shift goes on by at least 0.1π before it falls back. The shifts are found with the crystal's spectrum smoothed over about 0.2% of its highest frequency, so a resonance that needs a sharper feature of that spectrum, such as a flat band's edge, isn't counted. In 200 tests on coarser grids of frequencies and wavevectors, 96% gave the same result within 3%. In the others the lowest resonance moved by up to 60%, or was found on only one grid.", "The pure crystal was relaxed in each method, at 0 K and with no thermal expansion. HSE06's was relaxed in r²SCAN with the hybrid's change in the forces and stress added, as found in a supercell of 64 atoms.", "Its harmonic force constants come from moving each atom by ±0.02 Å, in r²SCAN in a supercell of 216 atoms. HSE06's and PBEsol's are those, plus the method's own difference from r²SCAN in 64 atoms. Each supercell has one k-point, away from Γ, and a cutoff of 420 eV. The host's Ge has its d shell in the PAW core. The dipoles' long-range part has VASP's Born charges in PBEsol, and the electronic permittivity in r²SCAN from our DFT code.", "Its third- and fourth-order constants were fitted to the forces in small, randomly shaken supercells, in r²SCAN and in PBEsol. HSE06 has no fit of its own. It takes r²SCAN's, with the third order multiplied by 1.01, the ratio of the two methods' cubic forces in one shaken supercell.", "The conductivity is the lattice's alone, with three-phonon, four-phonon and natural isotope scattering, and is a mean over directions unless one is named. Relaxation times were summed over a mesh of 29,791 wavevectors, except in the three lowest branches, which our own script summed over 6,000 distinct ones that crowd towards Γ. There the three- and four-phonon rates are interpolated, with the three-phonon ones near Γ calculated on meshes two and four times as fine. For longer waves than were calculated, both are taken to fall as the square of the frequency. What the full solution of the Boltzmann equation adds to the relaxation times' result was taken from a mesh of 9,261 wavevectors, and the tunnelling between branches was added."], "known_error": "This method missed our pass mark against measurements at 300 K. For 11 impurities that give few free carriers, r²SCAN's added thermal resistivity is typically off by a factor of 1.6, either way, where the mark was 1.5. The worst three are off by 2.5 to 3, and the conductivity itself typically by 22%. Of 21 pairs of their samples that differ clearly, 15 are in the right order. A twelfth impurity gave no result. It's much worse for dopants that give free carriers. For five in Si, 3C-SiC and GaN, the measured added resistivity is typically four times r²SCAN's, and can be far more, probably because the carriers' own scattering is left out. So these values aren't those of a crystal with that many free carriers. The change in the force constants is cut off beyond the nearest atoms, in every method alike. Against r²SCAN's own forces for a frozen sound wave, on ten dopants, that put the bonds' part of the scattering off by about 10% in the middle of the acoustic band, and by a typical factor of 1.5 (2.7 at worst) at the lowest frequencies tested, either way. Against published calculations of 12 defects, r²SCAN's added resistivity is within 40% for nine. For three shallow dopants it's about two to four times smaller than theirs, which we haven't explained."}, "results": {"r²SCAN": {"mean_conductivity_at_300_K_without_free_carriers_W_per_m_K": {"pure": 128, "1e17 per cm³": 128, "1e18 per cm³": 126, "1e19 per cm³": 116, "1e20 per cm³": 76.1, "1e21 per cm³": 33.1}, "defects_per_cm3_that_lower_it_by": {"a tenth": 1.1e+19, "half": 1.7e+20}, "with_1e20_defects_per_cm3": {"fall_at_300_K_percent": 40, "added_thermal_resistivity_at_300_K_m_K_per_kW": 5.3, "conductivity_at_300_K_with_part_of_the_scattering_W_per_m_K": {"the change of mass alone": 80.3, "the change of the bonds alone": 119}, "other_conductivities_W_per_m_K": {"at 200 K": {"pure": 194, "with_defects": 109}, "at 400 K": {"pure": 95.0, "with_defects": 60.1}, "at 600 K": {"pure": 61.1, "with_defects": 42.8}, "with boundaries that limit free paths to 20 nm, at 300 K": {"pure": 10.5, "with_defects": 8.95}, "with boundaries that limit free paths to 100 nm, at 300 K": {"pure": 29.5, "with_defects": 20.8}, "with boundaries that limit free paths to 1000 nm, at 300 K": {"pure": 73.1, "with_defects": 42.4}}, "below_which_half_of_the_heat_is_carried_by_relaxation_times_at_300_K": {"frequency_THz": {"pure": 2.1}, "free_path_nm": {"pure": 780}}, "mean_scattering_rates_of_phonons_at_300_K_per_ns": {"0.5 THz": {"by_the_defects": 0.0049, "by_their_mass_alone": 0.0046, "by_their_bonds_alone": 0.00033, "in_the_pure_crystal": 0.74}, "1 THz": {"by_the_defects": 0.095, "by_their_mass_alone": 0.085, "by_their_bonds_alone": 0.006, "in_the_pure_crystal": 1.9}, "1.5 THz": {"by_the_defects": 0.7, "by_their_mass_alone": 0.6, "by_their_bonds_alone": 0.041, "in_the_pure_crystal": 2.6}, "2 THz": {"by_the_defects": 4.8, "by_their_mass_alone": 3.7, "by_their_bonds_alone": 0.22, "in_the_pure_crystal": 4.0}, "3 THz": {"by_the_defects": 47, "by_their_mass_alone": 35, "by_their_bonds_alone": 5.0, "in_the_pure_crystal": 22}, "4 THz": {"by_the_defects": 24, "by_their_mass_alone": 19, "by_their_bonds_alone": 4.1, "in_the_pure_crystal": 33}}}, "lowest_resonance": "none up to 4.8 THz, below which over 90% of the pure crystal's heat is carried", "the_guest's_neighbours": [{"to": "4 Si", "distance_Å": 2.57, "stretching_constant_eV_per_Å2": 6.8}], "Ge's_neighbours_in_the_pure_crystal": [{"to": "4 Si", "distance_Å": 2.4, "stretching_constant_eV_per_Å2": 7.3}], "principal_stiffnesses_against_moving_that_atom_alone_eV_per_Å2": {"Sb": [12.3, 12.3, 12.3], "Ge in the pure crystal": [12.7, 12.7, 12.7]}}, "HSE06": {"mean_conductivity_at_300_K_without_free_carriers_W_per_m_K": {"pure": 133, "1e17 per cm³": 133, "1e18 per cm³": 132, "1e19 per cm³": 122, "1e20 per cm³": 80.7, "1e21 per cm³": 35.7}, "defects_per_cm3_that_lower_it_by": {"a tenth": 1.2e+19, "half": 1.8e+20}, "with_1e20_defects_per_cm3": {"fall_at_300_K_percent": 39, "added_thermal_resistivity_at_300_K_m_K_per_kW": 4.9, "conductivity_at_300_K_with_part_of_the_scattering_W_per_m_K": {"the change of mass alone": 84.1, "the change of the bonds alone": 125}, "other_conductivities_W_per_m_K": {"at 200 K": {"pure": 203, "with_defects": 117}, "at 400 K": {"pure": 99.5, "with_defects": 63.7}, "at 600 K": {"pure": 64.4, "with_defects": 45.4}, "with boundaries that limit free paths to 20 nm, at 300 K": {"pure": 10.7, "with_defects": 9.24}, "with boundaries that limit free paths to 100 nm, at 300 K": {"pure": 30.5, "with_defects": 21.7}, "with boundaries that limit free paths to 1000 nm, at 300 K": {"pure": 75.5, "with_defects": 44.3}}, "below_which_half_of_the_heat_is_carried_by_relaxation_times_at_300_K": {"frequency_THz": {"pure": 2.2}, "free_path_nm": {"pure": 810}}, "mean_scattering_rates_of_phonons_at_300_K_per_ns": {"0.5 THz": {"by_the_defects": 0.0047, "by_their_mass_alone": 0.0044, "by_their_bonds_alone": 0.00026, "in_the_pure_crystal": 0.68}, "1 THz": {"by_the_defects": 0.091, "by_their_mass_alone": 0.083, "by_their_bonds_alone": 0.0048, "in_the_pure_crystal": 1.9}, "1.5 THz": {"by_the_defects": 0.65, "by_their_mass_alone": 0.58, "by_their_bonds_alone": 0.033, "in_the_pure_crystal": 2.6}, "2 THz": {"by_the_defects": 4.2, "by_their_mass_alone": 3.5, "by_their_bonds_alone": 0.17, "in_the_pure_crystal": 3.8}, "3 THz": {"by_the_defects": 44, "by_their_mass_alone": 35, "by_their_bonds_alone": 4.0, "in_the_pure_crystal": 22}, "4 THz": {"by_the_defects": 22, "by_their_mass_alone": 19, "by_their_bonds_alone": 3.4, "in_the_pure_crystal": 30}}}, "lowest_resonance": "none up to 4.9 THz, below which over 90% of the pure crystal's heat is carried", "the_guest's_neighbours": [{"to": "4 Si", "distance_Å": 2.56, "stretching_constant_eV_per_Å2": 7.4}], "Ge's_neighbours_in_the_pure_crystal": [{"to": "4 Si", "distance_Å": 2.4, "stretching_constant_eV_per_Å2": 7.7}], "principal_stiffnesses_against_moving_that_atom_alone_eV_per_Å2": {"Sb": [12.9, 12.9, 12.9], "Ge in the pure crystal": [13.1, 13.1, 13.1]}}, "PBEsol": {"mean_conductivity_at_300_K_without_free_carriers_W_per_m_K": {"pure": 107, "1e17 per cm³": 107, "1e18 per cm³": 106, "1e19 per cm³": 98.7, "1e20 per cm³": 67.8, "1e21 per cm³": 31.1}, "defects_per_cm3_that_lower_it_by": {"a tenth": 1.3e+19, "half": 2.2e+20}, "with_1e20_defects_per_cm3": {"fall_at_300_K_percent": 37, "added_thermal_resistivity_at_300_K_m_K_per_kW": 5.4, "conductivity_at_300_K_with_part_of_the_scattering_W_per_m_K": {"the change of mass alone": 71.6, "the change of the bonds alone": 101}, "other_conductivities_W_per_m_K": {"at 200 K": {"pure": 168, "with_defects": 99.1}, "at 400 K": {"pure": 77.5, "with_defects": 52.4}, "at 600 K": {"pure": 48.1, "with_defects": 36.1}, "with boundaries that limit free paths to 20 nm, at 300 K": {"pure": 9.7, "with_defects": 8.39}, "with boundaries that limit free paths to 100 nm, at 300 K": {"pure": 26.1, "with_defects": 19.1}, "with boundaries that limit free paths to 1000 nm, at 300 K": {"pure": 61.0, "with_defects": 37.9}}, "below_which_half_of_the_heat_is_carried_by_relaxation_times_at_300_K": {"frequency_THz": {"pure": 1.9}, "free_path_nm": {"pure": 840}}, "mean_scattering_rates_of_phonons_at_300_K_per_ns": {"0.5 THz": {"by_the_defects": 0.0062, "by_their_mass_alone": 0.0057, "by_their_bonds_alone": 0.00041, "in_the_pure_crystal": 0.9}, "1 THz": {"by_the_defects": 0.13, "by_their_mass_alone": 0.11, "by_their_bonds_alone": 0.0077, "in_the_pure_crystal": 2.1}, "1.5 THz": {"by_the_defects": 1.1, "by_their_mass_alone": 0.87, "by_their_bonds_alone": 0.057, "in_the_pure_crystal": 2.7}, "2 THz": {"by_the_defects": 12, "by_their_mass_alone": 8.8, "by_their_bonds_alone": 0.45, "in_the_pure_crystal": 7.5}, "3 THz": {"by_the_defects": 31, "by_their_mass_alone": 22, "by_their_bonds_alone": 9.0, "in_the_pure_crystal": 34}, "4 THz": {"by_the_defects": 22, "by_their_mass_alone": 17, "by_their_bonds_alone": 3.9, "in_the_pure_crystal": 35}}}, "lowest_resonance": "none up to 4.4 THz, below which over 90% of the pure crystal's heat is carried", "the_guest's_neighbours": [{"to": "4 Si", "distance_Å": 2.57, "stretching_constant_eV_per_Å2": 6.8}], "Ge's_neighbours_in_the_pure_crystal": [{"to": "4 Si", "distance_Å": 2.41, "stretching_constant_eV_per_Å2": 7.2}], "principal_stiffnesses_against_moving_that_atom_alone_eV_per_Å2": {"Sb": [11.5, 11.5, 11.5], "Ge in the pure crystal": [12.0, 12.0, 12.0]}}}, "agreement": "At 300 K, 1e20 of these defects per cm³ lower the mean conductivity by 40% in r²SCAN, 39% in HSE06 and 37% in PBEsol. So the methods agree closely on the added resistivity, whose largest value is 1.11 times the smallest. Beside that of the Ge that it replaces, the guest's mean stiffness is 3% lower in r²SCAN, 2% lower in HSE06 and 4% lower in PBEsol. In every method the change of mass alone scatters more than that of the bonds. None of them has a resonance in the range that was searched.", "structure": {"host": {"cell_in_Å": {"r²SCAN": {"a": 5.553}, "HSE06": {"a": 5.546}, "PBEsol": {"a": 5.56}}, "sites_in_r²SCAN": [["Ge", "4a", 0.0, 0.0, 0.0], ["Si", "4c", 0.25, 0.25, 0.25]], "starting_structure": "a calculated one from the Materials Project"}, "the_guest's_place_in_r²SCAN_as_fractions_of_the_cell": [0.0, 0.0, 0.0], "nearby_atoms_in_r²SCAN_in_Å_from_the_guest_with_x_along_a_and_y_in_the_plane_of_a_and_b": [["Sb", 0.0, 0.0, 0.0], ["Si", 1.49, 1.49, 1.48], ["Si", -1.48, 1.49, -1.49], ["Si", 1.49, -1.48, -1.49], ["Si", -1.49, -1.49, 1.49], ["Ge", 2.81, 2.81, -0.02], ["Ge", -2.81, -2.81, -0.02], ["Ge", -2.81, -0.01, -2.81], ["Ge", 0.02, 2.81, -2.81], ["Ge", 2.81, -0.01, 2.81], ["Ge", 0.02, -2.81, 2.81], ["Ge", 2.81, -2.81, 0.01], ["Ge", -0.01, -2.81, -2.81], ["Ge", 2.81, 0.02, -2.81], ["Ge", -2.81, 2.81, 0.01], ["Ge", -2.81, 0.02, 2.81], ["Ge", -0.01, 2.81, 2.81]]}, "notes": {"on all the methods": ["These values are for this defect alone, spread at random, with no clusters or precipitates. The higher concentrations may be far more than the crystal can dissolve.", "A charged defect comes with free carriers or with other defects that balance its charge, and their own scattering is left out, as is any heat that carriers conduct. For a shallow dopant, the free carriers can scatter more than the dopant does.", "Spin–orbit coupling is left out.", "In r²SCAN, the added resistivity at 1e20 per cm³ changes by 0.99% without the finest mesh of wavevectors, by relaxation times, and by 1.3% if the second neighbours' own force constants come from the strain alone.", "The real material's atoms are disordered, which scatters phonons strongly. This ordered model conducts much better, so a defect lowers its conductivity by a larger share.", "The pure crystal's own force constants and scattering rates were calculated once beforehand, in 105 core-hours, which the runs below leave out.", "VASP prints its BRMIX warning once in a charged cell's first, rough run, since that starts from neutral atoms' density. That one is harmless."]}, "run_times": ["r²SCAN relaxation in VASP, 2 runs (64 to 216 atoms): 254 to 714 s each on 32 vCPUs (AMD EPYC).", "r²SCAN relaxation in VASP (64 atoms): 185 s on 16 vCPUs (AMD EPYC).", "r²SCAN force constants in VASP (64 atoms): 638 s on 16 vCPUs (AMD EPYC).", "the change in the force constants, and the supercell's stability, 4 runs: 1 to 2 s each on 4 vCPUs (AMD EPYC, Intel Xeon).", "r²SCAN force constants in VASP, 2 runs (216 atoms): 1,376 to 1,508 s each on 32 vCPUs (AMD EPYC, Intel Xeon).", "the T-matrix, and the Boltzmann equation in phono3py, 3 runs: 280 to 391 s each on 16 vCPUs (AMD EPYC, Intel Xeon).", "the scattering's phase shifts, for any resonances, 3 runs: 80 to 89 s each on 16 vCPUs (Intel Xeon).", "HSE06 relaxation in VASP (64 atoms): 251 s on 16 vCPUs (AMD EPYC).", "HSE06 force constants in VASP (64 atoms): 817 s on 16 vCPUs (Intel Xeon).", "PBEsol relaxation in VASP (64 atoms): 69 s on 16 vCPUs (AMD EPYC).", "PBEsol force constants in VASP (64 atoms): 192 s on 16 vCPUs (AMD EPYC)."]}